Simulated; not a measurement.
{"formula": "K2Cu2TeO6", "space_group": "C2/m", "property": "Bader charges", "method": {"name": "r²SCAN+U (U = 3 eV on Cu), with Bader's analysis of the density", "program": "our DFT code", "known_error": "In our tests on over 100 crystals, our DFT code's and VASP's mean charges of an element differed by 0.01 e in the median, and by about 0.3 e at most, in perchlorates, where our DFT code's match a calculation with all the electrons."}, "notes": ["A Bader charge is not an oxidation state: in a salt it's usually smaller, and in an alloy it also counts how the atoms share the space.", "Our own script averages the atoms' charges, and gives any maximum of the density on a bond between two like atoms of a non-metal or metalloid to those atoms.", "The values leave out spin–orbit coupling.", "The remaining notes are on the crystal's structure and ground state.", "In our tests on ten oxides and oxychlorides of divalent Cu, the gap in r²SCAN with a U missed measured ones by 0.4 eV on average, and was from 1.0 too narrow to 0.4 too wide.", "r²SCAN+U can choose the wrong magnetic order, or give one to a crystal that really has none."], "values": {"mean_charges_e": {"K": 0.86, "Cu": 1.18, "Te": 3.35, "O": -1.24}, "mean_basin_volumes_Å3": {"K": 18.4, "Cu": 10.4, "Te": 8.7, "O": 14.3}}, "structure": {"cell": {"a": 5.799, "b": 8.747, "c": 6.693, "beta": 112.6}, "sites": [["K", "4g", 0, 0.1812, 0], ["Cu", "4h", 0, 0.3343, 0.5], ["Te", "2c", 0, 0, 0.5], ["O", "4i", 0.2522, 0, 0.362], ["O", "8j", 0.1843, 0.1615, 0.6874]], "relaxed_in": "r²SCAN+U (U = 3 eV on Cu)", "starting_structure": "a calculated one, made by putting other elements into a structure from the Materials Project or the Crystallography Open Database and relaxing it with the learned potential PET-OMat"}, "ground_state": {"method": "r²SCAN+U", "program": "our DFT code", "energy_above_hull_meV_per_atom": 0, "magnetic_order": "antiferromagnetic"}, "notes_on_the_results": {"notes": ["The basins leave out 3% of the cell, where the density is under 0.001 electrons per bohr³."]}, "run_times": {"this_property": ["Our DFT code, r²SCAN+U single point with Bader charges (22 atoms, 180 k-points, spin-polarised): 90 s on 16 vCPUs (Intel Xeon)."]}}